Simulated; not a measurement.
{"formula": "Mg2Pt", "space_group": "I4/mcm", "property": "dilute substitutional solute", "of": {"solute": "As"}, "method": {"name": "r²SCAN supercell, relaxed in a fixed cell and corrected for its strain", "program": "dft", "known_error": "In pure non-magnetic metals, plain r²SCAN missed 22 measured heats of solution by 0.13 eV on average and up to 0.5, 32 changes of volume by 0.6 Å³ and up to 3.8, with transition metals' the worst, and 18 bindings with a vacancy by 0.07 eV and up to 0.2, and all three heats at saturation were 0.3 to 0.7 eV too high; no compound was checked."}, "notes": ["One atom of As took the place of one of Pt or Mg in a supercell of 48 atoms that repeats every 10.6 Å, and the atoms were relaxed in the fixed cell. Each of two unlike sites was calculated.", "The values leave out spin–orbit coupling."], "values": {"replaces": "Pt", "heat_of_solution_from_its_element_eV": 0.02, "chemical_potential_of_the_replaced_atom_for_that_heat_from_its_element_eV": -1.69, "heat_of_solution_at_saturation_eV": 1.61, "change_of_volume_Å3_per_solute_atom": 2.7}, "structure": {"cell": {"a": 6.314, "c": 5.643}, "sites": [["Mg", "8h", 0.1829, 0.6829, 0], ["Pt", "4a", 0, 0, 0.25]], "relaxed_in": "r²SCAN", "starting_structure": "a calculated one from the Materials Project"}, "ground_state": {"method": "r²SCAN", "program": "dft", "energy_above_hull_meV_per_atom": 0, "magnetic_order": "none"}, "notes_on_the_results": {"notes": ["Its heat of solution on Pt is 0.02 eV, counted from black As (space group Cmce, not its usual form). That is for the growth of the host that favours the solute most, with a chemical potential, counted from the element at 0 K, of −1.69 eV for Pt, in equilibrium with solid Mg₃Pt from the Materials Project. The heat would be 0.30 eV on Mg, in the growth that favours each. So those differences needn't be site preferences. The As prefers the site of Pt to that of Mg by 0.36 eV where the host is grown poorest in Pt, and the site of Pt to that of Mg by 0.13 eV where it is poorest in Mg. At saturation the heat on Pt is 1.61 eV, with chemical potentials, counted from the elements at 0 K, of −1.59 eV for As and −1.69 eV for Pt, in equilibrium with solid Mg₃Pt from the Materials Project and solid Mg₃As₂ from the Materials Project. The higher the heat at saturation, the less dissolves.", "With the As on Pt, relaxing moves the nearest atoms: 8 Mg by 0.07 Å outwards; 2 Pt by 0.02 Å outwards. The As stays on the site, and as nearest neighbours has 8 Mg at 2.77 Å and 2 Pt at 2.84 Å. By the cell's stress and the host's bulk modulus, each atom of As would swell the crystal by 2.7 Å³, or 15% of a mean atom's volume. This state has no moments, and no run started with one on the solute.", "On Mg the As would change the volume by −3.1 Å³, and has 4 Pt at 2.76 Å and 5 Mg at 2.88 to 3.24 Å.", "No site between the atoms was calculated. Each cell was relaxed again after the As had been pushed 0.3 Å off its place, so that no symmetry could hold it. That gained no more than 0.02 eV. A lower form may still have been missed. Zero-point motion and the entropy of vibrations are left out."]}, "run_times": {"this_property": ["Choice of a supercell: 3 s on 16 vCPUs (AMD EPYC).", "r²SCAN single point, 3 runs (6 atoms, 1,536 k-points): 15 to 17 s each on 4 vCPUs (Intel Xeon), summing to 48 s.", "r²SCAN single point, 4 runs (48 atoms): from 59 s (3×3×3 k-mesh, spin-polarised) to 2.2 min (192 k-points) on 16 vCPUs (Intel Xeon), summing to 5.7 min.", "r²SCAN relaxation in a fixed cell, 6 runs (48 atoms, 3×3×3 k-mesh): from 26 s (3 steps) to 1.9 min (5 steps) on 16 vCPUs (Intel Xeon), summing to 6.3 min.", "Together these used 3.3 vCPU-hours.", "Its runs, timed or not, include those on the perfect crystal, but not any shared ones behind its elements' energies and its competing phases."]}}